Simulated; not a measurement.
{"formula": "KYC8O8", "space_group": "P4/mcc", "property": "Bader charges", "method": {"name": "r²SCAN, with Bader's analysis of the density", "program": "our DFT code", "known_error": "In our tests on over 100 crystals, our DFT code's and VASP's mean charges of an element differed by 0.01 e in the median, and by about 0.3 e at most, in perchlorates, where our DFT code's match a calculation with all the electrons."}, "notes": ["A Bader charge is not an oxidation state: in a salt it's usually smaller, and in an alloy it also counts how the atoms share the space.", "Our own script averages the atoms' charges, and gives any maximum of the density on a bond between two like atoms of a non-metal or metalloid to those atoms.", "The remaining notes are on the crystal's structure and ground state.", "The gap in r²SCAN is typically 20 to 30% too narrow, by our tests."], "values": {"mean_charges_e": {"K": 0.9, "Y": 2.38, "C": 0.89, "O": -1.3}, "mean_basin_volumes_Å3": {"K": 19.8, "Y": 12.3, "C": 7.3, "O": 15.8}}, "structure": {"cell": {"a": 6.187, "c": 11.616}, "sites": [["K", "2a", 0, 0, 0.25], ["Y", "2c", 0.5, 0.5, 0.25], ["C", "16n", 0.098, 0.4341, 0.0631], ["O", "16n", 0.2148, 0.352, 0.1395]], "relaxed_in": "r²SCAN", "starting_structure": "a measured one from the Crystallography Open Database"}, "ground_state": {"method": "r²SCAN", "program": "our DFT code", "energy_above_hull_meV_per_atom": 336, "magnetic_order": "none"}, "notes_on_the_results": {"notes": ["The basins leave out 2% of the cell, where the density is under 0.001 electrons per bohr³."]}, "run_times": {"this_property": ["Our DFT code, r²SCAN single point with Bader charges (36 atoms, 100 k-points): 14 s on 16 vCPUs (AMD EPYC)."]}}